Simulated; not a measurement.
{"formula": "LaPd6Bi", "space_group": "P4/mmm", "property": "surface energy and work function", "of": {"face": "(0 0 1)", "terminations": ["PdBi, with 2 Pd at 2.00 Å beneath it as cut", "2 Pd, with LaPd at 2.12 Å beneath it as cut"]}, "method": {"name": "r²SCAN on a slab", "program": "dft", "known_error": "In our r²SCAN tests, work functions were 0.2 eV too low on average and up to 0.7 (37 faces of 16 crystals), and five elements' mean surface energies within 21% of measurement; compounds' are untested."}, "notes": ["The surface stress is rough: in our test on one face of a metal, it went from 0.8 to 1.9 N/m with the mesh and the thickness.", "The cut breaks 23.0 Pd–Bi (2.89 Å) and 23.0 Pd–Pd (2.89 Å) bonds per nm², for the two new faces together.", "The slab's two sides differ, so its energy and stress are their means, and any pair of numbers is in the order of the terminations.", "The slab is bare and stoichiometric. A learned potential (PET-OMat) chose its cut and starting positions, from which r²SCAN relaxed it, with its middle held. A reconstruction may have been missed, and no other thickness was tried.", "The values leave out spin–orbit coupling."], "values": {"mean_surface_energy_J_per_m2": 1.2, "work_function_eV": [4.3, 4.77], "mean_tensile_surface_stress_averaged_over_directions_N_per_m": 1.5, "outer_atoms_move_out_from_slab_middle_A": [{"Bi": 0.01, "Pd": -0.1}, {"Pd": -0.1}]}, "structure": {"cell": {"a": 4.169, "c": 8.236}, "sites": [["La", "1a", 0, 0, 0], ["Pd", "1c", 0.5, 0.5, 0], ["Pd", "1d", 0.5, 0.5, 0.5], ["Pd", "4i", 0, 0.5, 0.2574], ["Bi", "1b", 0, 0, 0.5]], "relaxed_in": "r²SCAN", "starting_structure": "a calculated one from the Alexandria database", "slab": {"atoms": 16, "thickness_A": 16.5, "surface_cell": {"a": 4.17, "b": 4.17, "gamma": 90.0}}}, "ground_state": {"method": "r²SCAN", "program": "dft", "energy_above_hull_meV_per_atom": 38, "magnetic_order": "none"}, "notes_on_the_results": {"notes": ["Another cut of this face gives 1.21 J/m²."]}, "run_times": {"this_property": ["The learned potential PET-OMat, first guess at the structure, which DFT may not use (8 atoms): 9 s on 4 vCPUs (AMD EPYC).", "The learned potential PET-OMat, screening and relaxations of candidate slabs, 3 runs (at most 112 atoms): from 30 s (1 face) to 3.5 min (13 faces) on 16 vCPUs, summing to 4.5 min.", "r²SCAN relaxation in a fixed cell, 4 runs (cell with vacuum): from 23 s (16 atoms, 81 k-points, 5 steps) to 52 s (40 atoms, 28 k-points, 5 steps) on 16 vCPUs, summing to 2.3 min.", "r²SCAN single point, 4 runs: from 26 s (16 atoms, 800 k-points) to 1.7 min (40 atoms, 60 k-points, cell with vacuum) on 16 vCPUs, summing to 3.7 min.", "r²SCAN single point, 4 runs: from 14 s (8 atoms, 1,352 k-points) to 73 s (8 atoms, 1,680 k-points) on 4 vCPUs (AMD EPYC), summing to 2.4 min.", "Together these used 3.0 vCPU-hours.", "These runs were for 4 cuts of its faces together."]}}